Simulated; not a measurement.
{"step": "Mo(C2H5)F5* → MoF5* + C2H5*", "face": "Mo(110)", "about": "Part of a network of reactions for the thermal atomic layer deposition of Mo on itself. The slab was cut from the crystal at rev-vdW-DF2's lattice (a = 3.149 Å), and is 6.7 Å thick, with its lowest 50% of atoms held. In rev-vdW-DF2's tests of this slab with Cl, CO and an adatom, a finer k-mesh than the energies' moved an energy of adsorption by up to 0.03 eV (1.5%), a wider cell (where the site was the same) by 0.02 eV (0.8%), and more held layers by 0.02 eV (0.9%), where the percentages are of those energies' mean size. ", "method": "Plane-wave PAW DFT in our DFT code. rev-vdW-DF2 made the structures and vibrations, from starts that learned potentials proposed, and r²SCAN+rVV10, optB88-vdW and RPBE are single points on those structures. optB88-vdW is close kin to rev-vdW-DF2, so their agreement shows little, and RPBE has no dispersion, so it binds large fragments too weakly. A star marks what is adsorbed. Each fragment is alone in its cell on a clean face, where a film that grows is crowded and rough. Energies are electronic, with no zero-point energy unless they say so. The slab is Mo64, with its lowest 32 atoms held, in a cell of 1.12 nm² by 25 Å, with a dipole correction. Its k-mesh is 2×2 shifted for structures and 3×3 for energies, which are extrapolated from a Gaussian smearing of 0.2 eV. Each energy had a search for lower electronic states. rev-vdW-DF2's also tested for a magnet, and the other methods have spin only where it found one. Wavenumbers are with the slab held still, so by the reduced mass the stretch of a bond to one of its atoms is too low, by up to about half where that atom is much the lighter. Reactants and products are each at their lowest found, and apart, from runs that aren't among those timed here. For a metal complex that any cycle doses, a whole silane, H2, O2, O3 and N2O, that is only among the forms in which it lands from the gas. Atoms count as bonded within 1.22 times the sum of their covalent radii plus 0.1 Å, and hollows of different stacking aren't told apart.", "search": "The learned potential PET-MAD began 36 scans and 80 guesses with the bonds half made, and refined the lowest. Another learned potential climbed from 32 copies of the lowest tops. DFT tried 3 of the lowest paths, and a lower one may exist. Moves between sites and conformers are taken to be faster than the step. One calculator jumped between all these structures, which is the likely cause of any warning on its trajectory's energy.", "known_errors": ["Against 15 barriers of small molecules on Ru, Rh, Ir and NiAl, derived from measurements (three are those of functionals that match molecular beams, one of them RPBE), the mean absolute error was 0.41 eV (46% of the mean size) in rev-vdW-DF2, 0.50 (55%) in r²SCAN+rVV10, 0.35 (39%) in optB88-vdW and 0.16 (18%) in RPBE. On average rev-vdW-DF2 put the 7 from the gas 0.56 eV (77%) too low, the 5 splittings on the surface 0.29 eV (31%) too low and the 3 recombinations 0.28 eV (22%) too high. In rev-vdW-DF2, 29 differences between them of over 0.2 eV (0.87 on average) were 58% off, and 86% had the right sign. So rev-vdW-DF2 missed our pass mark (0.2 eV and 25%, with differences under 50% off and 85% right in sign). RPBE met it. Trends between faces are barely tested. No measured case had a halogen, a precursor or a large ligand, or was on Mo or a silicide.", "In all 26 whole reactions that were checked against tabulated enthalpies (of metal halides, carbonyls and RuO₄), all four methods put the way from the gaseous precursor to the film too far uphill, by a mean 1.6 to 1.9 eV a molecule (47% to 57% of the mean size). Their spread doesn't show this error, and how it's shared among the steps is unknown.", "A random 162 steps were searched again on PET-MAD alone, about three times as hard and from another seed. In rev-vdW-DF2 its top was over 0.1 eV lower (about 14% of a typical barrier) in 24, and that much higher in 11. Only 10 of the lower ones were converged saddles that lead to the products, and those were at most 0.5 eV lower.", "As a test of the program alone, VASP made r²SCAN+rVV10 single points on the same structures for 1099 steps of smaller fragments without spin. Its barriers differed from our DFT code's by a mean 0.004 eV (0.6% of their mean size), and by at most 0.03."], "outcome": "On the lowest proposed path DFT couldn't converge this step's saddle, so the barrier is only an estimate, which may be too high or too low. The top is no stationary point: DFT relaxed it with its reacting coordinates held where PET-MAD's path was highest, and with springs on any other bond within the adsorbate that was about to part. ", "in_rev-vdW-DF2": {"apart": {"MoF5*": "Mo to 4 Mo; F to 1 Mo (×4)", "C2H5*": "C to 3 Mo; H to 1 Mo (×3); C to 1 Mo"}, "at_the_top": {"bonds_to_the_slab_Å": {"Mo1–Mo(s)": [2.51, 2.65, 2.88, 2.97], "C2–Mo(s)": [2.42], "C5–Mo(s)": [2.63], "H7–Mo(s)": [2.06], "F9–Mo(s)": [2.14, 2.24], "F10–Mo(s)": [2.13], "F12–Mo(s)": [2.12], "F13–Mo(s)": [2.18, 2.22]}, "own_bonds_Å": {"Mo1–C2": 2.56, "C2–C5": 1.52, "C5–H7": 1.14, "Mo1–F9": 2.44, "Mo1–F10": 2.06, "Mo1–F11": 1.93, "Mo1–F12": 2.07, "Mo1–F13": 2.44}, "bader_charge_e": -2.15, "bader_charges_e": {"Mo1": 1.53, "C2": -0.35, "C5": -0.06, "F9": -0.69, "F10": -0.67, "F11": -0.62, "F12": -0.67, "F13": -0.7}, "work_function_eV": {"clean": 4.84, "with_it": 5.31}, "d_band_centre_of_the_bonded_atoms_when_clean_eV": -0.21, "moment_of_the_cell_μB": 0.62, "largest_move_of_a_slab_atom_Å": 0.18, "wavenumbers_cm-1": "131i 32 60 91 105 117 142 147 154 167 197 233 247 254 273 296 302 318 331 354 382 405 421 432 579 836 926 974 1116 1178 1293 1342 1369 1521 2487 2881 2912 2918 2964", "structure_Å": "Mo1 0.00 0.00 2.01; C2 1.09 2.27 2.43; H3 0.92 1.66 3.34; H4 2.19 2.41 2.41; C5 0.34 3.58 2.62; H6 -0.75 3.48 2.51; H7 0.75 4.44 1.99; H8 0.51 4.03 3.62; F9 -2.16 -1.12 1.76; F10 1.84 -0.89 2.23; F11 -0.23 -0.23 3.91; F12 -1.59 1.31 2.16; F13 -0.13 -2.42 1.78; Mo(s) 2.02 -1.07 0.11; Mo(s) 1.14 1.50 0.14; Mo(s) -0.78 -1.27 0.00; Mo(s) -1.57 1.40 0.05; Mo(s) 0.19 4.04 0.04; Mo(s) -3.50 -1.13 0.09; Mo(s) 0.26 -3.77 0.10"}}, "notes": ["Mo(C2H5)F5* has no energy, as it relaxed to Mo(C2H5)F3* + 2 F*."], "run_times": ["a search for a fragment's poses with the learned potential PET-MAD (77 atoms): 633 s on 16 vCPUs (AMD EPYC).", "a search for a step's saddles with the learned potential PET-MAD (77 atoms): 3,093 s on 16 vCPUs (Intel Xeon).", "rev-vdW-DF2 search for a saddle and its ends in our DFT code, with the learned potential PET-MAD choosing the steps, 2 runs (77 atoms): 767 to 4,998 s each on 16 vCPUs (AMD EPYC, Intel Xeon).", "rev-vdW-DF2 relaxation of a slab in our DFT code (64 atoms): 29 s on 16 vCPUs (AMD EPYC).", "rev-vdW-DF2 single point on a slab in our DFT code, with a search for lower electronic states, 3 runs (64 to 77 atoms): 20 to 505 s each on 16 vCPUs (AMD EPYC).", "r²SCAN+rVV10 single point on a slab in our DFT code, with a search for lower electronic states, 2 runs (64 to 77 atoms): 166 to 388 s each on 16 vCPUs (AMD EPYC).", "optB88-vdW single point on a slab in our DFT code, with a search for lower electronic states, 2 runs (64 to 77 atoms): 41 to 384 s each on 16 vCPUs (AMD EPYC, Intel Xeon).", "RPBE single point on a slab in our DFT code, with a search for lower electronic states, 2 runs (64 to 77 atoms): 45 to 217 s each on 16 vCPUs (AMD EPYC).", "searches for saddles and their ends with a learned potential, and not DFT (77 atoms): 29 s on one shared H100.", "rev-vdW-DF2 force constants of an adsorbate by finite differences in our DFT code, 3 runs (77 atoms): 328 to 481 s each on 16 vCPUs (AMD EPYC)."]}